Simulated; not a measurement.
{"formula": "MgPtIn4", "space_group": "I4/mcm", "property": "relaxed structure and formation energy", "method": {"name": "r²SCAN", "program": "dft", "known_error": "On alloys and other crystals with few anions or none in our tests, it missed measured formation enthalpies by 0.05 eV per atom and volumes by 1.5% on average. Its competing phases and elements may have used any of our builds. Put on one zero, their energies agreed within 0.13 meV per atom in nine of ten, but about one magnetic run in fifty ended in another state."}, "notes": ["A learned potential took the relaxation's first steps, and DFT finished it. No distortion of lower symmetry was looked for, except any that an order of spins or orbitals brings, so the crystal may be unstable against one.", "The hull is built from a list of measured and predicted phases of these elements, in the same method. Most of those were relaxed by a learned potential and then loosely by DFT, which in a few left the potential's cell as it was.", "In our tests the cohesive energies of 22 transition metals missed by 0.4 eV per atom on average, and a compound carries its elements' errors in proportion.", "The states at the Fermi level are averaged over about 0.1 eV.", "The formation energy is relative to hcp Mg, fcc Pt and tetragonal In."], "caution": "Some of these results are doubtful; see the notes after them.", "structure": {"cell": {"a": 6.956, "c": 10.961}, "sites": [["Mg", "4c", 0, 0, 0], ["Pt", "4a", 0, 0, 0.25], ["In", "16l", 0.154, 0.654, 0.1403]], "relaxed_in": "r²SCAN", "before_relaxation": {"source": "a calculated one from the Alexandria database", "space_group": "I4/mcm", "cell": {"a": 7.019, "c": 11.057}, "sites": [["Mg", "4c", 0, 0, 0], ["Pt", "4a", 0, 0, 0.25], ["In", "16l", 0.1541, 0.6541, 0.1397]]}}, "values": {"formation_energy_eV_per_atom": -0.37, "energy_above_hull_meV_per_atom": 8, "cohesive_energy_eV_per_atom": 3.2, "band_gap_eV": 0.0, "states_at_fermi_level_per_eV_per_atom": 0.39, "unenhanced_sommerfeld_coefficient_mJ_per_K2_per_mol_of_atoms": 0.91, "density_g_per_cm3": 8.5, "volume_Å3_per_atom": 22.1, "magnetic_order": "none", "formation_energy_with_spin_orbit_eV_per_atom": -0.363, "band_gap_with_spin_orbit_eV": 0.0, "states_at_fermi_level_with_spin_orbit_per_eV_per_atom": 0.36, "dimensions_of_bonding": 3, "is_polar": false, "nearest_neighbours_Å": {"Mg–Pt": 2.74, "Pt–In": 2.9}, "neighbours": {"Mg": "2 Pt at 2.74 Å (180° apart) and 8 In at 3.05 Å", "Pt": "2 Mg at 2.74 Å and 8 In at 2.90 Å", "In": "2 Pt at 2.90 Å, 5 In at 3.03 to 3.22 Å and 2 Mg at 3.05 Å"}, "lowest_mixture_of_other_formulas": [{"formula": "Mg7Pt4In5", "space_group": "P-6m2", "share_of_atoms": 0.381, "formation_energy_eV_per_atom": -0.631, "structure_is_from": "our own calculations"}, {"formula": "PtIn4", "space_group": "R-3m", "share_of_atoms": 0.357, "formation_energy_eV_per_atom": -0.373, "structure_is_from": "our own calculations"}, {"formula": "In", "space_group": "Cmce", "share_of_atoms": 0.262, "formation_energy_eV_per_atom": -0.019, "lies_below_the_elements_reference": true, "structure_is_by_analogy": true}], "energy_above_that_mixture_meV_per_atom": 8}, "notes_on_the_results": {"notes": ["The values with spin–orbit coupling rest on a further run, with no atom moved. All the others leave it out. The coupling's change in the states at the Fermi level is only rough, above all near a band's edge, since its tetrahedra aren't corrected for the bands' curvature.", "Learned potentials relaxed some other structures of this formula and put them higher, and DFT didn't calculate them, so one may still be lower. The nearest is in space group Cmcm, and is estimated to lie about 40 meV per atom higher.", "The relaxed crystal is itself among the listed phases, one from Alexandria.", "No moments survive from a start with parallel spins."]}, "run_times": {"relaxation_and_ground_state": ["The learned potential PET-MAD, first guess at the structure, which DFT may not use (12 atoms): 11 s on 4 vCPUs (AMD EPYC).", "r²SCAN single point, 4 runs (12 atoms): from 9 s (5×5×5 k-mesh, light settings) to 19 s (7×7×7 k-mesh) on 4 vCPUs (AMD EPYC), summing to 62 s.", "r²SCAN relaxation, 2 runs (12 atoms, 5 steps): 10 s (144 k-points) and 12 s (7×7×7 k-mesh) on 16 vCPUs (AMD EPYC).", "r²SCAN single point with band energies (12 atoms, 200 k-points, bands at 90 k-points): 10 s on 16 vCPUs (AMD EPYC).", "r²SCAN single point with density of states (12 atoms, 75 k-points, 600-point k-mesh for the density of states): 18 s on 4 vCPUs (AMD EPYC).", "r²SCAN+SOC single point with density of states (12 atoms, 75 k-points, 600-point k-mesh for the density of states): 19 s on 16 vCPUs (AMD EPYC).", "Together these used 20 vCPU-minutes."]}}